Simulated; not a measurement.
{"reaction": "SiEt4 + NH3 → SiEt3(NH2) + C2H6", "what": "Exchange of Et in tetraethylsilane with NH3, in the gas", "ligands": {"Et": "ethyl", "NH2": "amido"}, "about": "Each species is calculated as one uncharged molecule in vacuum, in its lowest form found, whatever its form in a real solid, liquid or vapour. Molecules are chosen to fill series, and some have never been made.", "series": ["Exchange of Et in MEt4 with NH3, in the gas", "Exchange of X in SiX4 with NH3, in the gas", "Exchange of Et in SiEt4 with a co-reactant, in the gas"], "method": {"program": "The DFT code, in Gaussian basis sets, with all electrons and scalar relativity (X2C).", "structures": "Shapes, conformers and spins were searched with the learned potential OrbMol-v2. The lowest few of each spin were then relaxed in PBE0-D3(BJ), which also gave the harmonic vibrations. That used x2c-TZVPPall on C and H, and the energies' basis on other atoms.", "energies": "Single points on those structures, each with a search for lower electronic states, in x2c-TZVPPall (quadruple zeta from K on) with added diffuse functions, and with no counterpoise correction. Open shells are unrestricted, and so is a singlet where that lowers it. Each species has the spin that is lowest in ωB97M-V, which is the main method. ωB97M(2) is a double hybrid.", "CCSD(T)": "On restricted Hartree–Fock orbitals, in x2c-TZVPPall, plus MP2's change on going to x2c-QZVPPall with added diffuse functions. Hf to Hg instead have cc-pwCVTZ-PP and cc-pwCVQZ-PP, with core potentials. The valence is correlated, with any shells just under it, and the rest is frozen. It isn't extrapolated to a complete basis.", "thermal_terms": "An ideal gas at 1 bar, of rigid rotors with PBE0-D3(BJ)'s unscaled harmonic vibrations. The entropy of modes under about 100 cm⁻¹ is damped by Grimme's formula. Only one conformer counts, so entropies and free energies of floppy molecules are rough. All the methods share these terms, and the spin–orbit shift.", "charges_and_bond_orders": "Intrinsic charges and spin populations come from the DFT code's own form of intrinsic atomic orbitals, and bond orders are Wiberg–Mayer indices in similar orbitals.", "spin_orbit_coupling": "Only degenerate radicals' first-order lowering is counted, from their PBE0 orbitals, or for a free atom from the DFT code's built-in PBE atom."}, "check_against_measurements": "On 30 measured exchange enthalpies (nearly all the mean, per ligand, of replacing all of a centre's halides, methyls or hydrides with HF or water), ωB97M-V is off by a mean of 5 kJ/mol (11%), and passes the marks that were set beforehand. Its changes between like molecules are 19% off, and 58 of the 58 clear ones have the right sign. The other methods' mean errors are PBE0-D3(BJ) 15% on 32, r²SCAN-D4 10% on 32, ωB97M(2) 9.7%, CCSD(T) 7.6%. Cases that the two ωB97M functionals were probably fitted to don't count for those.", "check_of_the_search": "Of 139 random reactions that were searched again, with 2.5 times the effort and other random starts, 0 of 263 species and 2 of 32 saddles came out over 4 kJ/mol lower. The largest fall in a barrier was 41 kJ/mol (13%). The reaction enthalpies moved by a mean of 0.1 kJ/mol (0.04%). That leaves out 1 whose repeat hadn't ended.", "products_less_reactants": {"enthalpy_at_298_K_kJ_per_mol": {"ωB97M-V": -58.1, "PBE0-D3(BJ)": -54.4, "r²SCAN-D4": -60.2, "ωB97M(2)": -58.8, "CCSD(T)": -58.3}, "agreement": "The 5 values agree on its sign. They span 6 kJ/mol, or 10% of ωB97M-V's.", "its_parts_kJ_per_mol": {"ωB97M-V electronic energy": -57.5, "spin–orbit shift": 0.0, "PBE0-D3(BJ) zero-point energy": 1.3, "heating to 298 K": -2.0}, "PBE0-D3(BJ)_entropy_at_298_K_J_per_mol_K": 24, "ωB97M-V_Gibbs_energy_at_1_bar_kJ_per_mol": {"298 K": -65, "500 K": -71, "700 K": -77}, "D3(BJ)_dispersion's_part_of_PBE0's_value_kJ_per_mol": 6.9}, "barrier": {"path": "One step, in the reactant's spin, in which one molecule of the co-reactant binds to the centre, and passes a hydrogen to the leaving ligand's donor atom. No other mechanism was searched, and one may be faster. Any complex of the two reactants isn't calculated here. Where a Lewis acid meets a base such as NH3 or H2O, the barrier from their complex can be higher by 100 kJ/mol or more.", "search": "It's the lowest found in 40 tries with the learned potential OrbMol-v2, refined in PBE0-D3(BJ). Only the potential's own saddle, which lies close by, was followed downhill to both sides.", "check_against_measurements": "This kind of step is unchecked, as the check had no such case. A check on 9 measured activation energies (of β-hydride elimination from alkyls of B, Al and Ga, and of the decay of SiH4, Si2H6 and GeH4) missed its marks, as only 5 gave a saddle in PBE0. With ωB97M-V added for such saddles, 9 of the same cases give one, and ωB97M-V is off by a mean of 10 kJ/mol (6.3%), and most on Si2H6, whose saddle lies under its products. Its changes between like molecules are 83% off, and too few are clear for a verdict.", "from_the_separate_reactants_to_the_saddle_without_tunnelling": {"enthalpy_at_298_K_kJ_per_mol": {"ωB97M-V": 223.1, "PBE0-D3(BJ)": 213.5, "r²SCAN-D4": 210.9, "ωB97M(2)": 228.4, "CCSD(T)": 227.5}, "agreement": "The 5 values agree on its sign. They span 18 kJ/mol, or 8% of ωB97M-V's.", "its_parts_kJ_per_mol": {"ωB97M-V electronic energy": 229.5, "spin–orbit shift": 0.0, "PBE0-D3(BJ) zero-point energy": -1.2, "heating to 298 K": -5.2}, "PBE0-D3(BJ)_entropy_at_298_K_J_per_mol_K": -146, "ωB97M-V_Gibbs_energy_at_1_bar_kJ_per_mol": {"298 K": 267, "500 K": 296, "700 K": 324}, "D3(BJ)_dispersion's_part_of_PBE0's_value_kJ_per_mol": -13.8}, "saddle_in_PBE0-D3(BJ)": {"imaginary_wavenumber_cm⁻¹": 757, "breaking": [{"bond": "N–H", "length_Å": 1.109, "order": 0.63}, {"bond": "Si–C", "length_Å": 2.441, "order": 0.31}], "forming": [{"bond": "C–H", "length_Å": 1.659, "order": 0.2}, {"bond": "Si–N", "length_Å": 1.911, "order": 0.56}], "moving_hydrogen's_intrinsic_charge_e": 0.32, "centre's_intrinsic_charge_e": 1.2, "atoms_Å": "Si 0.000 0.000 0.000; C -1.039 -0.160 2.636; C 0.107 0.446 1.831; H -1.000 -1.252 2.619; H -1.004 0.145 3.685; H -2.015 0.150 2.250; H 1.061 0.124 2.248; H 0.066 1.538 1.909; C -1.848 1.257 -1.943; C -1.220 1.383 -0.560; H -2.424 2.142 -2.225; H -1.095 1.108 -2.722; H -2.537 0.408 -1.999; H -0.649 2.320 -0.506; H -2.013 1.495 0.190; C 1.574 -3.176 -0.261; C 1.189 -2.025 0.667; H 2.444 -3.751 0.078; H 0.758 -3.900 -0.379; H 1.815 -2.820 -1.269; H 2.069 -1.393 0.826; H 0.943 -2.420 1.663; C 2.490 1.174 -0.576; C 1.420 0.287 -1.212; H 2.929 0.701 0.305; H 2.081 2.136 -0.259; H 3.304 1.382 -1.275; H 1.026 0.779 -2.106; H 1.866 -0.655 -1.532; N -1.197 -1.438 -0.387; H -0.363 -2.001 0.080; H -1.359 -1.643 -1.365; H -2.078 -1.424 0.114"}}, "rates": {"method": "Transition-state theory for this one path, with no tunnelling or recrossing, for a free precursor molecule in 100 Pa of the co-reactant. It's capped where the step or its reverse would outrun the collisions of hard spheres 5 Å across. Where the two bind by over about 90 kJ/mol, most of the precursor can be held as their complex, and reacts more slowly than this. It's the forward rate alone, in the high-pressure limit, so a small molecule at a reactor's pressure can be far slower, and a surface far faster. The rates aren't checked against measurements, and an error of 10 kJ/mol changes one 8-fold at 300 °C. The methods share their entropies, whose error can be tenfold too, and isn't in the spread.", "200 °C": {"log10_of_the_rate_per_s": {"ωB97M-V": -22.2, "PBE0-D3(BJ)": -21.2, "r²SCAN-D4": -20.9, "ωB97M(2)": -22.8, "CCSD(T)": -22.7}, "spread_across_methods_in_powers_of_ten": 1.9, "in_ωB97M-V": {"set_by": "the saddle", "ΔH_kJ_per_mol": 224, "log10_of_the_prefactor_of_exp(−ΔH/RT)_per_s": 2.5}}, "300 °C": {"log10_of_the_rate_per_s": {"ωB97M-V": -17.8, "PBE0-D3(BJ)": -16.9, "r²SCAN-D4": -16.7, "ωB97M(2)": -18.3, "CCSD(T)": -18.2}, "spread_across_methods_in_powers_of_ten": 1.6, "in_ωB97M-V": {"set_by": "the saddle", "ΔH_kJ_per_mol": 224, "log10_of_the_prefactor_of_exp(−ΔH/RT)_per_s": 2.6}}, "400 °C": {"log10_of_the_rate_per_s": {"ωB97M-V": -14.7, "PBE0-D3(BJ)": -13.9, "r²SCAN-D4": -13.7, "ωB97M(2)": -15.1, "CCSD(T)": -15.0}, "spread_across_methods_in_powers_of_ten": 1.4, "in_ωB97M-V": {"set_by": "the saddle", "ΔH_kJ_per_mol": 225, "log10_of_the_prefactor_of_exp(−ΔH/RT)_per_s": 2.8}}}, "species": [{"species": "SiEt4", "name": "tetraethylsilane", "formula": "C8H20Si", "spin": "singlet", "starts_relaxed": {"by the learned potential": 32, "by DFT, until clearly higher": 3}, "in_PBE0-D3(BJ)": {"bonds_to_the_centre": [{"ligand": "Et", "count": 4, "distances_Å": {"Si–C": 1.884}, "bond_order": 0.88, "relaxed_force_constant_N_per_m": 272, "ligand's_intrinsic_charge_e": -0.28}], "angles_degrees": {"C–Si–C": [109, 110]}, "centre's_charge_e": {"intrinsic": 1.14, "Bader": 2.81}, "dipole_moment_D": 0.0, "highest_filled_level_eV": -7.64, "orbital_gap_eV": 7.41, "zero_point_energy_kJ_per_mol": 690.2, "entropy_at_298_K_J_per_mol_K": 475, "strongest_harmonic_infrared_bands_[cm⁻¹,km/mol]": [[735, 165], [745, 73], [1039, 93], [3038, 207], [3108, 273]], "atoms_Å": "Si 0.000 0.000 0.000; C 0.642 1.470 2.382; C 1.039 0.254 1.551; H -0.393 1.399 2.725; H 0.727 2.394 1.806; H 1.270 1.582 3.269; H 0.973 -0.655 2.159; H 2.090 0.328 1.252; C -2.111 -1.330 1.420; C -1.816 -0.175 0.469; H -1.566 -1.222 2.361; H -3.173 -1.397 1.666; H -1.817 -2.290 0.988; H -2.399 -0.286 -0.451; H -2.148 0.771 0.911; C 1.610 1.725 -1.638; C 0.185 1.482 -1.149; H 1.994 0.866 -2.193; H 1.673 2.593 -2.298; H 2.294 1.901 -0.804; H -0.191 2.369 -0.628; H -0.486 1.339 -2.002; C -0.152 -1.880 -2.165; C 0.592 -1.562 -0.872; H -1.221 -2.019 -1.989; H -0.049 -1.072 -2.894; H 0.220 -2.792 -2.637; H 0.504 -2.399 -0.171; H 1.664 -1.459 -1.069"}}, {"species": "NH3", "name": "ammonia", "formula": "H3N", "smiles": "N", "spin": "singlet"}, {"species": "SiEt3(NH2)", "name": "aminotriethylsilane", "formula": "C6H17NSi", "spin": "singlet", "starts_relaxed": {"by the learned potential": 32, "by DFT, until clearly higher": 3}, "in_PBE0-D3(BJ)": {"bonds_to_the_centre": [{"ligand": "Et", "count": 3, "distances_Å": {"Si–C": 1.878}, "bond_order": 0.86, "relaxed_force_constant_N_per_m": 278, "ligand's_intrinsic_charge_e": -0.29}, {"ligand": "NH2", "count": 1, "distances_Å": {"Si–N": 1.732}, "bond_order": 0.88, "relaxed_force_constant_N_per_m": 364, "ligand's_intrinsic_charge_e": -0.37}], "angles_degrees": {"C–Si–C": [108, 110, 112], "C–Si–N": [106, 108, 114]}, "centre's_charge_e": {"intrinsic": 1.27, "Bader": 2.91}, "dipole_moment_D": 0.71, "highest_filled_level_eV": -6.83, "orbital_gap_eV": 6.57, "zero_point_energy_kJ_per_mol": 586.0, "entropy_at_298_K_J_per_mol_K": 464, "strongest_harmonic_infrared_bands_[cm⁻¹,km/mol]": [[347, 101], [391, 76], [841, 188], [3038, 128], [3105, 141]], "atoms_Å": "Si 0.000 0.000 0.000; C -0.869 -1.227 2.440; C -0.684 0.118 1.744; H -1.322 -1.118 3.428; H -1.506 -1.890 1.852; H 0.087 -1.738 2.576; H -1.641 0.651 1.692; H -0.025 0.766 2.331; C 0.951 1.807 -2.011; C 0.366 1.746 -0.604; H 1.112 2.834 -2.347; H 0.289 1.327 -2.736; H 1.914 1.294 -2.066; H -0.567 2.320 -0.559; H 1.042 2.230 0.110; C 2.721 -0.441 0.751; C 1.569 -1.030 -0.059; H 2.453 -0.331 1.805; H 3.613 -1.069 0.708; H 3.003 0.549 0.386; H 1.327 -2.036 0.297; H 1.870 -1.149 -1.106; N -1.161 -0.841 -0.971; H -2.103 -0.496 -1.061; H -0.873 -1.294 -1.822"}}, {"species": "C2H6", "name": "ethane", "formula": "C2H6", "smiles": "CC", "spin": "singlet"}], "run_times": ["search over shapes, conformers and spins, with the learned potential OrbMol-v2, 4 runs (4 to 29 atoms): 11 to 88 s each on 4 vCPUs (AMD EPYC, Intel Xeon).", "PBE0-D3(BJ) relaxations and vibrations, in the DFT code (29 atoms): 116 s on 16 vCPUs (AMD EPYC).", "single points in four functionals, with PBE0's charges and bond orders, in the DFT code, 2 runs (29 to 33 atoms): 79 to 95 s each on 16 vCPUs (AMD EPYC).", "PBE0-D3(BJ) relaxations and vibrations, in the DFT code, 2 runs (4 to 8 atoms): 7 to 12 s each on 4 vCPUs (AMD EPYC).", "single points in four functionals, with PBE0's charges and bond orders, in the DFT code, 2 runs (4 to 8 atoms): 15 to 19 s each on 4 vCPUs (AMD EPYC).", "PBE0-D3(BJ) relaxations and vibrations, in the DFT code (25 atoms): 132 s on 8 vCPUs (AMD EPYC).", "single points in four functionals, with PBE0's charges and bond orders, in the DFT code (25 atoms): 127 s on 8 vCPUs (AMD EPYC).", "CCSD(T) in a triple-zeta basis, and MP2 in a quadruple-zeta one, in the DFT code, 2 runs (29 to 33 atoms): 26 to 41 s each on one H200.", "CCSD(T) in a triple-zeta basis, and MP2 in a quadruple-zeta one, in the DFT code, 2 runs (4 to 8 atoms): 3 to 8 s each on 4 vCPUs (AMD EPYC).", "CCSD(T) in a triple-zeta basis, and MP2 in a quadruple-zeta one, in the DFT code (25 atoms): 329 s on 32 vCPUs (AMD EPYC).", "search for the saddle point, with the learned potential OrbMol-v2 (33 atoms): 1,246 s on 4 vCPUs (AMD EPYC).", "PBE0-D3(BJ) saddle search and vibrations, in the DFT code (33 atoms): 108 s on 16 vCPUs (AMD EPYC)."]}